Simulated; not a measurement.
{"formula": "Y4GaC2S", "space_group": "P-6m2", "property": "Bader charges", "method": {"name": "r²SCAN, with Bader's analysis of the density", "program": "our DFT code", "known_error": "In our tests on over 100 crystals, our DFT code's and VASP's mean charges of an element differed by 0.01 e in the median, and by about 0.3 e at most, in perchlorates, where our DFT code's match a calculation with all the electrons."}, "notes": ["Sites are numbered by element in the order of the structure's list, and are given only where an element's atoms differ by 0.05 e or more.", "A Bader charge is not an oxidation state: in a salt it's usually smaller, and in an alloy it also counts how the atoms share the space.", "Our own script averages the atoms' charges, and gives any maximum of the density on a bond between two like atoms of a non-metal or metalloid to those atoms.", "Electrons between the atoms, as in an electride, count as an atom's unless the density has a maximum there."], "caution": "The crystal's structure or ground state is in some doubt; see the notes after the results.", "structure": {"cell": {"a": 3.656, "c": 14.142}, "sites": [["Y", "2g", 0, 0, 0.3661], ["Y", "2h", "1/3", "2/3", 0.1753], ["Ga", "1a", 0, 0, 0], ["C", "2i", "2/3", "1/3", 0.2702], ["S", "1d", "1/3", "2/3", 0.5]], "relaxed_in": "r²SCAN", "starting_structure": "a calculated one from the Open Quantum Materials Database"}, "values": {"mean_charges_e": {"Y": 1.8, "Ga": -1.15, "C": -2.3, "S": -1.46}, "charges_of_unlike_sites_e": {"Y1": 1.86, "Y2": 1.73}, "mean_basin_volumes_Å3": {"Y": 15.2, "Ga": 35.2, "C": 20.6, "S": 26.4}}, "ground_state": {"method": "r²SCAN", "program": "our DFT code", "energy_above_hull_meV_per_atom": 112, "magnetic_order": "ferromagnetic", "kind_of_order_is_decided_in_this_method": false}, "notes_on_the_results": {"notes": ["The remaining notes are on the crystal's structure and ground state.", "The magnetic order is undecided, since a rougher run with opposed spins, which are slight within the atomic spheres, ended near or below parallel spins and wasn't followed up. DFT often gives a metal weak moments that the real one lacks, so this one's may not be real."]}, "run_times": {"this_property": ["Our DFT code, r²SCAN single point with Bader charges (8 atoms, 784 k-points, spin-polarised): 57 s on 4 vCPUs (AMD EPYC)."]}}